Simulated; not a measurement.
{"formula": "ZnAlSbTe", "space_group": "R3m", "property": "point defect", "of": {"defect": "Li on Zn's site"}, "method": {"name": "r²SCAN+rVV10 supercell at one k-point, searched from several starting structures in PBEsol, corrected for its size, and set against HSE06's band edges", "program": "VASP 6.6.1, with our DFT code for the band edges and the permittivity, and pydefect 0.10.1 for the correction", "known_error": "Twenty-four acceptors' levels were 0.26 eV from measured ones on average, and mostly too deep; formation energies were 0.5 eV off for Schottky and Frenkel pairs, nearly all in halides, and a like calculation of neutral oxygen vacancies was 0.8 eV off."}, "notes": ["Charges from +1 to −1 were calculated, in a supercell of 48 atoms whose images lie 11.5 Å apart. There, at one mean-value k-point, away from Γ, VASP relaxed eight defect structures with PBEsol, and then, with r²SCAN+rVV10, the best at each charge that the defect held. A relaxation stops, often at its first step in the second functional, once it is predicted to gain under 4 meV more in the first or 8 meV in the second, and that gain is counted. One that runs out of steps may have up to 50 meV left. The size correction (after Kumagai and Oba) uses a static permittivity of 11.0 to 11.2 by axis.", "Only the nearest neighbours are listed, so longer bonds may be left out.", "The remaining notes are on the crystal's structure and ground state.", "The gap in r²SCAN+rVV10 is typically 20 to 30% too narrow, by our tests.", "With spin–orbit coupling a gap in r²SCAN+rVV10 is usually too narrow, so it needn't be nearer the real one than the gap without."], "values": {"host_band_gap_eV": 2.05, "stable_charges": [0, -1], "transition_levels": [{"charges": "0/-1", "above_valence_band_eV": 0.05, "below_conduction_band_eV": 2.0, "kind": "shallow acceptor"}], "formation_energy_with_fermi_level_at_valence_band_top_eV": {"0": 1.07, "-1": 1.13}, "formation_energy_with_fermi_level_in_mid_gap_eV": 0.1, "growth_for_these_energies": {"favours_the_defect": "most", "chemical_potentials_from_elements_at_0_K_eV": {"Li": -1.41, "Zn": -0.36}, "in_equilibrium_with": ["the phases into which the crystal would decompose, in its place", "elemental Sb", "solid AlSb from the Materials Project", "solid ZnTe from the Materials Project", "solid Li₂Te from the Materials Project", "solid LiAlTe₂ from the Materials Project"]}}, "structure": {"cell": {"a": 4.33, "c": 21.197}, "sites": [["Zn", "3a", 0, 0, 0], ["Al", "3a", 0, 0, 0.4969], ["Sb", "3a", 0, 0, 0.1229], ["Te", "3a", 0, 0, 0.6225]], "relaxed_in": "r²SCAN+rVV10", "starting_structure": "a calculated one from the Alexandria database"}, "ground_state": {"method": "r²SCAN+rVV10", "program": "our DFT code", "energy_above_hull_meV_per_atom": 9, "magnetic_order": "none"}, "notes_on_the_results": {"notes": ["Aligned by the mean electrostatic potential, HSE06's valence-band top lies 0.22 eV below r²SCAN+rVV10's, and its conduction-band bottom 0.21 eV above r²SCAN+rVV10's, whose gap is 1.62 eV with the supercell's settings. These values leave out spin–orbit coupling, which narrows the ground state's gap by 0.22 eV. Unless it is said below, a deep level stays put while those edges move, so its depth changes by that edge's shift.", "The level (0/−1) is shallow: no deeper state of its hole was found by a search that began in PBEsol, and a hydrogen-like model with a calculated band mass of 0.49 free-electron masses binds it by roughly 0.054 eV.", "At a charge of −1, it has 1 Sb at 2.66 Å and 3 Te at 2.67 Å, where Zn had 1 Sb at 2.60 Å and 3 Te at 2.67 Å.", "These energies put the crystal 9 meV per atom above its competing phases of other formulas, which is within the functional's error, so it is taken as level with them, which narrows the chemical potentials' range or fixes them.", "With the Fermi level less than 0.92 eV below the conduction-band bottom its energy is below zero, so it would form until it had pushed the Fermi level back."]}, "run_times": {"this_property": ["Our DFT code, r²SCAN single point, 2 runs (4 atoms): 4 s (108 k-points) and 7 s (392 k-points) on 4 vCPUs (Intel Xeon 6975P-C).", "Our DFT code, r²SCAN single point with band energies, 3 runs (4 atoms): from 6 s (196 k-points, bands at 4 k-points) to 7 s (108 k-points, bands at 9 k-points) on 4 vCPUs, summing to 20 s.", "Our DFT code, HSE06 single point (4 atoms, 108 k-points): 27 s on 16 vCPUs (AMD EPYC).", "Our DFT code, r²SCAN DFPT Γ-point phonons, permittivity and Born charges with their ground state (4 atoms, 196 k-points, further k-points of its own for the field's response): 30 s on 16 vCPUs (AMD EPYC).", "pydefect, finite-size charge corrections, 7 runs: 2 s each on 4 vCPUs (AMD EPYC), summing to 14 s.", "Its runs, timed or not, include those on the perfect crystal, and any on an element, but not those behind its hull of competing phases."]}}